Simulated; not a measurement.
{"formula": "LaMnCrO6", "space_group": "P-31c", "property": "relaxed structure and formation energy", "method": {"name": "r²SCAN+U (U = 1.7 eV on Mn and 1 eV on Cr)", "program": "dft", "known_error": "On oxides and halides with a U in our tests, it missed measured formation enthalpies by 0.03 eV per atom and volumes by 1% on average. Its competing phases and elements may have used any of our builds. Put on one zero, their energies agreed within 0.13 meV per atom in nine of ten, but about one magnetic run in fifty ended in another state."}, "notes": ["A learned potential took the relaxation's first steps, and DFT finished it. No distortion of lower symmetry was looked for, except any that an order of spins or orbitals brings, so the crystal may be unstable against one.", "The hull is built from a list of measured and predicted phases of these elements, in the same method. Most of those were relaxed by a learned potential and then loosely by DFT, which in a few left the potential's cell as it was.", "The energies of the metals with a U, and of O₂, F₂ and Cl₂, each have a shift that is fitted to measured formation enthalpies.", "The formation energy is relative to double hcp La, Mn's fitted energy, Cr's fitted energy and O₂'s fitted energy.", "In our tests on oxides, the gap in r²SCAN with a U missed measured ones by 0.5 eV on average, and was about as often too wide as too narrow.", "r²SCAN+U can choose the wrong magnetic order, or give one to a crystal that really has none."], "caution": "Some of these results are doubtful; see the notes after them.", "structure": {"cell": {"a": 4.962, "c": 10.302}, "sites": [["La", "2b", 0, 0, 0], ["Mn", "2c", "1/3", "2/3", 0.25], ["Cr", "2d", "2/3", "1/3", 0.25], ["O", "12i", 0.0031, 0.3865, 0.6477]], "relaxed_in": "r²SCAN+U (U = 1.7 eV on Mn and 1 eV on Cr)", "before_relaxation": {"source": "a calculated one from the Open Quantum Materials Database", "space_group": "P-31c", "cell": {"a": 4.989, "c": 10.152}, "sites": [["La", "2b", 0, 0, 0], ["Mn", "2c", "1/3", "2/3", 0.25], ["Cr", "2d", "2/3", "1/3", 0.25], ["O", "12i", 0.0032, 0.3839, 0.6451]]}}, "values": {"formation_energy_eV_per_atom": -2.417, "energy_above_hull_meV_per_atom": 67, "band_gap_eV": 0.61, "gap_is_direct": false, "least_direct_gap_eV": 0.71, "density_g_per_cm3": 5.17, "volume_Å3_per_atom": 12.2, "magnetic_order": "ferromagnetic", "kind_of_order_is_decided_in_this_method": true, "net_moment_μB_per_formula_unit": 4.0, "dimensions_of_bonding": 3, "is_polar": false, "nearest_neighbours_Å": {"Cr–O": 1.86, "Mn–O": 1.88, "La–O": 2.44}, "neighbours": {"La": "6 O at 2.44 Å [LaO₆ octahedron, angles 85 to 95°]", "Mn": "6 O at 1.88 Å [MnO₆ octahedron, angles 79 to 99°]", "Cr": "6 O at 1.86 Å [CrO₆ octahedron, angles 80 to 99°]", "O": "1 Cr at 1.86 Å, 1 Mn at 1.88 Å (Cr–O–Mn 100°) and 1 La at 2.44 Å"}, "shortest_distances_of_other_pairs_Å": {"Mn–Cr": 2.86, "La–Mn": 3.85, "La–Cr": 3.85}, "lowest_mixture_of_other_formulas": [{"formula": "La2Cr3O12", "space_group": "Fddd", "share_of_atoms": 0.472, "formation_energy_eV_per_atom": -2.417, "structure_is_by_analogy": true}, {"formula": "LaMn2O5", "space_group": "Pbam", "share_of_atoms": 0.444, "formation_energy_eV_per_atom": -2.631, "structure_is_from": "the Materials Project"}, {"formula": "CrO2", "space_group": "P4_2/mnm", "share_of_atoms": 0.083, "formation_energy_eV_per_atom": -2.077, "structure_is_from": "the Materials Project"}], "energy_above_that_mixture_meV_per_atom": 67}, "notes_on_the_results": {"notes": ["Through its 6 O, La shares corners with 6 Mn and 6 Cr. Through its 6 O, Mn shares edges with 3 Cr, and corners with 6 La. Through its 6 O, Cr shares edges with 3 Mn, and corners with 6 La.", "Another structure of this formula, one from the Materials Project in space group P1, lies 180 meV per atom above the crystal.", "Occupations of the d shells' natural orbitals, out of 1 for each spin, with U = 1 eV on Cr and 1.7 eV on Mn: Mn, majority 0.99, 0.98 × 2, 0.49 × 2 and minority 0.33 × 2, 0.13 × 2, 0.12; Cr, majority 0.96, 0.49 × 2, 0.42 × 2 and minority 0.39 × 2, 0.24 × 2, 0.17.", "The electrons with a U may settle in several states, and this is the lowest that a search found in this cell.", "The band gap is indirect, from a point near k = (0.25, 0.25, 0.19) to Γ. Both edges of the gap belong to the majority spin. The least direct gap within one spin lies at M. Here k is in the reciprocal axes of the conventional cell."]}, "run_times": {"relaxation_and_ground_state": ["The learned potential PET-OMat, first guess at the structure, which DFT may not use (18 atoms): 12 s on 4 vCPUs (AMD EPYC).", "r²SCAN+U single point, 11 runs (18 atoms, spin-polarised): from 8 s (32 k-points, light settings) to 27 s (108 k-points, light settings) on 4 vCPUs (AMD EPYC), summing to 3.4 min.", "r²SCAN+U single point, 11 runs (spin-polarised): from 13 s (18 atoms, 256 k-points) to 44 s (72 atoms, 24 k-points, light settings) on 16 vCPUs (AMD EPYC), summing to 4.0 min.", "r²SCAN+U search for the lowest filling of the orbitals, 2 runs (18 atoms, 12 k-points, spin-polarised, light settings): 7 to 51 s each on 4 vCPUs (AMD EPYC).", "r²SCAN+U relaxation (18 atoms, 108 k-points, spin-polarised, 5 steps): 16 s on 16 vCPUs (AMD EPYC).", "r²SCAN+U single point (18 atoms, 108 k-points, light settings): 13 s on 4 vCPUs (AMD EPYC).", "r²SCAN+U single point with band energies, 2 runs (18 atoms, 256 k-points, spin-polarised): 10 s (bands at 22 k-points) and 22 s (bands at 74 k-points) on 16 vCPUs (AMD EPYC).", "Together these used 96 vCPU-minutes."]}}